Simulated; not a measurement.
{"formula": "RbLiCd2Cl6", "space_group": "C2/c", "property": "Bader charges", "method": {"name": "r²SCAN+rVV10, with Bader's analysis of the density", "program": "our DFT code", "known_error": "In our tests on over 100 crystals, our DFT code's and VASP's mean charges of an element differed by 0.01 e in the median, and by about 0.3 e at most, in perchlorates, where our DFT code's match a calculation with all the electrons."}, "notes": ["Sites are numbered by element in the order of the structure's list, and are given only where an element's atoms differ by 0.05 e or more.", "A Bader charge is not an oxidation state: in a salt it's usually smaller, and in an alloy it also counts how the atoms share the space.", "Our own script averages the atoms' charges, and gives any maximum of the density on a bond between two like atoms of a non-metal or metalloid to those atoms.", "The remaining notes are on the crystal's structure and ground state.", "The gap of a halide in r²SCAN+rVV10 is typically 25 to 35% too narrow, by our tests."], "caution": "The crystal's structure or ground state is in some doubt; see the notes after the results.", "values": {"mean_charges_e": {"Rb": 0.87, "Li": 0.9, "Cd": 1.19, "Cl": -0.69}, "charges_of_unlike_sites_e": {"Cl1": -0.72, "Cl2": -0.72, "Cl3": -0.63}, "mean_basin_volumes_Å3": {"Rb": 26.4, "Li": 3.6, "Cd": 20.1, "Cl": 35.0}}, "structure": {"cell": {"a": 13.571, "b": 11.993, "c": 7.719, "beta": 111.12}, "sites": [["Rb", "4e", 0, 0.1665, 0.25], ["Li", "4e", 0, 0.8289, 0.25], ["Cd", "8f", 0.1918, 0.4313, 0.1779], ["Cl", "8f", 0.1215, 0.2617, 0.0013], ["Cl", "8f", 0.1164, 0.0544, 0.659], ["Cl", "8f", 0.1292, 0.411, 0.4513]], "relaxed_in": "r²SCAN+rVV10", "starting_structure": "a calculated one from the Alexandria database"}, "ground_state": {"method": "r²SCAN+rVV10", "program": "our DFT code", "energy_above_hull_meV_per_atom": 107, "magnetic_order": "none"}, "notes_on_the_results": {"notes": ["The basins leave out 4% of the cell, where the density is under 0.001 electrons per bohr³.", "The remaining notes are on the crystal's structure and ground state.", "The crystal's relaxation moved far from the starting structure."]}, "run_times": {"this_property": ["Our DFT code, r²SCAN+rVV10 single point with Bader charges (20 atoms, 75 k-points): 24 s on 16 vCPUs (Intel Xeon)."]}}